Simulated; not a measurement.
{"formula": "Ba2CaGa2P4", "space_group": "C2/m", "property": "electronic permittivity and Born charges", "method": {"name": "HSE06 perturbation theory, with the ions held, on the structure from r²SCAN+rVV10", "program": "dft", "known_error": "In our tests of HSE06 on 19 crystals without moments, the electronic permittivity was typically 2% from the measured one, and at worst 35% too low."}, "notes": ["The structure's stability wasn't tested in HSE06."], "caution": "Some of these results are doubtful; see the notes after them.", "structure": {"cell": {"a": 15.546, "b": 4.024, "c": 7.554, "beta": 109.68}, "sites": [["Ba", "4i", 0.1253, 0, 0.549], ["Ca", "2a", 0, 0, 0], ["Ga", "4i", 0.3331, 0, 0.0229], ["P", "4i", 0.2109, 0, 0.1758], ["P", "4i", 0.4757, 0, 0.2511]], "relaxed_in": "r²SCAN+rVV10", "starting_structure": "a calculated one from the Alexandria database"}, "values": {"electronic_permittivity": null, "refractive_index": null, "principal_refractive_indices": null, "birefringence": null, "reflectance_below_the_gap": null, "electronic_polarisability_Å3_per_formula_unit": null, "electronic_permittivity_tensor": null, "born_charges_e": null}, "ground_state": {"method": "r²SCAN+rVV10", "program": "dft", "energy_above_hull_meV_per_atom": 0, "magnetic_order": "none"}, "notes_on_the_results": {"notes": ["The numbers that follow are only as calculated, and are too unsure to count as results. The response to a field didn't converge with the k-points of our usual mesh, and no finer one was run.", "Electronic permittivity ε∞, with the ions held: 8.68 along b, and from 7.46 to 8.61 in the plane of a and c, with a mean of 8.25. Well below the gap and above the vibrations, the mean gives a refractive index of 2.872, and the birefringence is 0.214.", "Born charges in e, as means over directions: Ba +2.84 (principal values +2.29, +2.72 and +3.50), Ca +2.25 (principal values +1.25, +2.22 and +3.27), Ga +2.25 (principal values +1.04, +2.83 and +2.89), P1 −3.14 (principal values −3.68, −3.27 and −2.46), P2 −3.08 (principal values −3.71, −2.98 and −2.54).", "Where the gap without exact exchange is narrow or closed, as it is here, HSE06's electronic permittivity can be far off.", "The remaining notes are on the crystal's structure and ground state.", "In r²SCAN+rVV10, a gap as narrow as this crystal's is often half the real one, or less."]}, "run_times": {"this_property": ["HSE06 single point (9 atoms, 36 k-points): 13 s on 16 vCPUs (AMD EPYC).", "HSE06 DFPT permittivity and Born charges with their ground state (9 atoms, 36 k-points): 13 min on 16 vCPUs (AMD EPYC).", "Together these used 3.5 vCPU-hours."]}}